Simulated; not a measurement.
{"title": "First ligand exchange, on α-cristobalite SiO₂(101) with 4.9 single silanols per nm²: TaF₅ monomer binds at O–H and loses F as HF", "sort": "first ligand exchange", "process": "Steps of this sort occur in a precursor's half-cycle of atomic layer deposition. These molecules and this surface are one of many combinations that were calculated for comparison, and need not be a working process.", "equation": "O–H* + TaF₅ → O–TaF₄* + HF", "notation": "A star marks what is bound to the surface. TaF₅ arrives as a monomer. Such compounds can form dimers or chains, and the energies leave out what it takes to part those.", "surface": "α-cristobalite SiO₂(101) with 4.9 single silanols per nm²", "molecules": ["TaF₅, tantalum pentafluoride", "HF, hydrogen fluoride"], "series": [{"series": "on several surfaces: TaF₅ monomer binds at X–H and loses F as HF", "what_changes": "the surface", "here": "α-cristobalite SiO₂(101) with 4.9 single silanols per nm²"}, {"series": "on α-cristobalite SiO₂(101) with 4.9 single silanols per nm²: MF₅ binds at O–H and loses F as HF", "what_changes": "the central atom M", "here": "Ta (monomer)"}, {"series": "on α-cristobalite SiO₂(101) with 4.9 single silanols per nm²: TaL₅ binds at O–H and loses L as HL", "what_changes": "the ligand L", "here": "F (monomer)"}], "method": {"slab": "The slab was cut from the bulk crystal, with two sheets of tetrahedra. Its lowest layers are held at the bulk's places, and their cut bonds are capped with H. Its top was annealed with the learned potential PET-MAD-S 1.6, and r²SCAN+rVV10 then chose among several forms. The cell has r²SCAN+rVV10's own lattice constants. For this record DFT relaxed all but the 40 held atoms of the slab's 112 (Si₃₂H₁₆O₆₄), in a periodic cell of 12.86 by 12.86 Å at 99° (1.63 nm²) that is 25 Å high. Any DFT that went into making the slab beforehand, as for its lattice constants, was done in our DFT code, another plane-wave PAW code.", "dft": "Plane-wave PAW DFT in VASP 6.6.1, with a cutoff of 500 eV, the Γ point alone, Gaussian smearing of 0.01 eV and a dipole correction. Each gas is one molecule in a box, at the same cutoff. The PAW datasets are VASP's F_GW_new, H_GW, O_GW_new, Si and Ta_sv_GW, whose projectors are applied in real space on slabs. Structures were converged on r²SCAN+rVV10's own forces, to 0.03 eV/Å unless a doubt says otherwise, by our optimiser, in which a learned potential only chooses the next point. Each energy is then a single point from a fresh start, with its total moment held at a whole number. Where a closed shell on a slab had orbitals that polarise easily, or a narrow gap, a start with opposed moments was tried too, and a triplet if that won, if the gap was narrow or, in r²SCAN+rVV10, if one atom had filled and empty levels close together. A molecule with a small gap was tried at other total moments. Other methods began from r²SCAN+rVV10's moments, and on a slab kept an open shell's total. The lowest state is given, and that search can miss a lower one. The values in HSE06-D3(BJ), rev-vdW-DF2 and RPBE are such single points on r²SCAN+rVV10's structures, and not those methods' own minima or saddles. RPBE has no dispersion term, so can put a state that dispersion binds, as it does a large adsorbed molecule, far too high. Short launches in RPBE start each run, seed its spins, and print the charges of r²SCAN+rVV10's orbitals, which they then hold still. Their energies and forces, of which VASP can warn, aren't used.", "search": "Paths were searched with the potential PET-MAD (PET-MAD-S 1.6, learned from r²SCAN without spin), with D3(BJ) added. From 16 choices of reacting atoms it relaxed 189 poses with the bonds half made, tried to climb from 33 of them to saddles, and drove the bonds from 20 other starts, and found 49 paths, repeats included. The choices were of these sorts: at an OH bonded to one Si, with that group's own hydrogen; at an OH bonded to one Si, with the proton of a neighbour, an OH bonded to one Si; at an OH bonded to one Si, with that group's own hydrogen, from a start that also touches an OH bonded to one Si. A second learned potential made 173 further searches for saddles and relaxed 200 poses of the adsorbed gas. 9 of the lowest paths were then tried in DFT. A path, or another reaction altogether, may exist.", "zero_point_terms": "They are harmonic, from the vibrations of 12 atoms at and around the reacting bonds, with all the others held. Each is for r²SCAN+rVV10's own states, and needn't suit a method whose value is between others. DFT's are from central differences of 0.03 Å, which soften the turning of an X–H, so that a free H₂'s or HF's reads up to about 200i cm⁻¹. "}, "known_errors": ["This sort of step missed our check against measurements. Against 4 measured apparent activation energies, of silanes with silica's OH and of water with Al–CH₃, with zero-point terms added, r²SCAN+rVV10 was off by 0.27 eV on average (31% of their mean size), and too low in 2. On the same structures the error was 0.26 eV (30%) in HSE06-D3(BJ), 0.28 eV (33%) in rev-vdW-DF2, 0.48 eV (56%) in RPBE. Of 5 differences over 0.3 eV between those cases, r²SCAN+rVV10 had the right sign in 3, and was off by 0.45 eV (55%) on average. One reference was measured in supercritical CO₂, and one is our slope through two measured rates. No barrier of a metal precursor, or on a nitride, was checked. As a rough test of energies, one molecule's ligand exchanges in r²SCAN+rVV10 released this share of a whole cycle's measured heat, which includes the film's condensation: 72% for Al₂O₃. These checks, and any counts of repeated searches, are from calculations in our DFT code, another code. On our DFT code's structures for 81 cases, VASP's barriers and energies differed from that code's by a mean 0.016 eV in r²SCAN+rVV10 (1.4% of their mean size), by 0.009 eV or less in HSE06-D3(BJ) and RPBE (under 1%), and by 0.031 eV in rev-vdW-DF2 (3%). In the 38 quickest of 64 cases that were repeated whole, r²SCAN+rVV10's values differed by a median 0.013 eV (1%). But three of those searches ended with another path or site, and had values up to fourfold, or 1.5 eV, apart.", "In 97 random steps of this kind, searched with one potential, a second search with twice the tries found a path more than 0.1 eV lower, or one with no barrier, in 16, where barriers averaged 0.9 eV. Three slower ones hadn't ended, and neither search can find a mechanism that wasn't among its routes.", "In our DFT code, a finer k-mesh moved barriers and reaction energies by under 0.01 eV on average (under 1%), and by 0.17 eV at most.", "Energies are electronic ones, extrapolated to no smearing, with no zero-point, thermal or entropy terms and no spin–orbit coupling. They hold for this slab and coverage, and the slab's size wasn't varied for this case."], "reacting_bonds": {"where_the_product's_search_began": "at an OH bonded to one Si, with that group's own hydrogen, from a start that also touches an OH bonded to one Si", "bonds_to_form": ["H102–F114", "Ta113–O98"], "bonds_to_break": ["O98–H102"], "pairs_that_the_search_drew_together": ["Ta113–O105"], "bonds_free_to_break_or_stay": ["Ta113–F114"]}, "outcome": "No path for this step was found, so the barrier is unknown. One search ended thus: “The search hadn't ended after 540 DFT calculations.” The product is the lowest that a separate search with the potential found, relaxed by DFT.", "values": [{"quantity": "barrier", "definition": "No path was found.", "eV": null}, {"quantity": "adsorption energy", "definition": "The energy of the adsorbed complex less that of the reactants apart. It's negative where the gas binds, before it reacts. Places near the reacting sites were searched, and DFT also began from the lowest pose of a separate search over the whole face.", "eV": {"r²SCAN+rVV10": -1.38, "HSE06-D3(BJ)": -1.32, "rev-vdW-DF2": -1.18, "RPBE": -0.5}, "agreement": "The slab's 3 methods with dispersion agree on the sign, and span 0.20 eV, or 14% of r²SCAN+rVV10's value. RPBE, without dispersion, has the same sign as r²SCAN+rVV10.", "zero_point_term_to_add_eV": {"r²SCAN+rVV10": 0.04}}, {"quantity": "reaction energy", "definition": "The energy of the products apart less that of the reactants apart. It's negative where the step releases energy.", "eV": {"r²SCAN+rVV10": -0.75, "HSE06-D3(BJ)": -0.81, "rev-vdW-DF2": -0.6, "RPBE": -0.02}, "agreement": "The slab's 3 methods with dispersion agree on the sign, and span 0.21 eV, or 28% of r²SCAN+rVV10's value.", "zero_point_term_to_add_eV": {"r²SCAN+rVV10": -0.06}}], "notes": ["HSE06-D3(BJ)'s exact exchange is on VASP's coarser grid (PRECFOCK = Fast). "], "states": {"about": "All of these are r²SCAN+rVV10's, unless a key names another method. An atom's number is its place in the cell, and a bonded neighbour is any atom within about 1.3 times the sum of the covalent radii, which at a saddle can be a mere contact. Energies count from the surface before the step, with any arriving gas far away. Stiff vibrations are the harmonic ones above 1300 cm⁻¹, of the atoms around the reacting bonds alone. A slab's gap and edges are those of the whole thin slab at its k-points, surface states and underside included, so they aren't the material's own. Where a molecule has no bound empty level, its LUMO is a state of its box. The dipole is the whole cell's, and is positive where its positive end is on top. Bader's charges are from VASP's smooth valence density, in basins that critic2 found, and in tests lay up to 0.23 e from those of our DFT code (about 6% of Si's, and 10% of H's). ", "in_order": [{"state": "the surface before the step", "is": "a minimum", "lengths_Å": {"O98–H102": 0.97}, "stiff_vibrations_per_cm": [3705, 3773], "bonded_neighbours_Å": {"O98": "H102 0.97, Si74 1.63", "H102": "O98 0.97", "O105": "H109 0.96, Si81 1.63"}, "bader_charges_e": {"O98": -1.49, "H102": 0.69, "O105": -1.47}, "gap_eV": {"r²SCAN+rVV10": 6.71, "HSE06-D3(BJ)": 7.75}, "band_edges_from_the_vacuum_eV": {"r²SCAN+rVV10": {"highest_filled": -8.31, "lowest_empty": -1.59}, "HSE06-D3(BJ)": {"highest_filled": -9.19, "lowest_empty": -1.44}}, "dipole_e_Å": -0.1}, {"state": "the arriving gas", "is": "a molecule of TaF₅", "lengths_Å": {"Ta113–F114": 1.84}, "bonded_neighbours_Å": {"Ta113": "F114 1.84, F116 1.84, F118 1.84, F115 1.88, F117 1.88", "F114": "Ta113 1.84"}, "bader_charges_e": {"Ta113": 3.14, "F114": -0.61}, "homo_lumo_gap_eV": {"r²SCAN+rVV10": 7.41, "HSE06-D3(BJ)": 8.9}}, {"state": "the adsorbed complex", "is": "a minimum off the path, the lowest that was found with the gas whole, which may lie at another site", "energy_eV": -1.38, "lengths_Å": {"Ta113–F114": 1.91, "Ta113–O105": 2.22, "F115–H102": 1.81}, "stiff_vibrations_per_cm": [3461, 3682], "bonded_neighbours_Å": {"H102": "O98 0.97", "O105": "H109 0.98, Si81 1.68, Ta113 2.22", "Ta113": "F118 1.84, F117 1.87, F116 1.87, F114 1.91, F115 1.91, O105 2.22", "F114": "Ta113 1.91", "F115": "Ta113 1.91"}, "bader_charges_e": {"H102": 0.7, "O105": -1.48, "Ta113": 3.17, "F114": -0.69, "F115": -0.68, "sum over the atoms from the gas": -0.09}, "gap_eV": {"r²SCAN+rVV10": 5.28, "HSE06-D3(BJ)": 6.54}, "dipole_e_Å": -0.36}, {"state": "the surface after the step", "is": "a minimum", "lengths_Å": {"Ta113–O98": 1.91, "Ta113–O105": 2.29}, "stiff_vibrations_per_cm": [3735], "bonded_neighbours_Å": {"O98": "Si74 1.63, Ta113 1.91", "O105": "H109 0.97, Si81 1.68, Ta113 2.29", "Ta113": "F115 1.84, F118 1.89, F117 1.90, F116 1.91, O98 1.91, O105 2.29"}, "bader_charges_e": {"O98": -1.4, "O105": -1.47, "Ta113": 3.14}, "gap_eV": {"r²SCAN+rVV10": 4.99, "HSE06-D3(BJ)": 6.3}, "band_edges_from_the_vacuum_eV": {"r²SCAN+rVV10": {"highest_filled": -8.42, "lowest_empty": -3.42}, "HSE06-D3(BJ)": {"highest_filled": -9.36, "lowest_empty": -3.06}}, "dipole_e_Å": -0.36}, {"state": "the leaving gas", "is": "a molecule of HF", "lengths_Å": {"H102–F114": 0.92}, "stiff_vibrations_per_cm": [4049], "bonded_neighbours_Å": {"H102": "F114 0.92", "F114": "H102 0.92"}, "bader_charges_e": {"H102": 0.75, "F114": -0.75}, "homo_lumo_gap_eV": {"r²SCAN+rVV10": 9.72, "HSE06-D3(BJ)": 10.73}}]}, "structures": {"about": "Positions in Å of the reacting groups and the atoms that hold them, with the vacuum along +z. The slab is periodic in its plane, so two bonded atoms may be printed a cell apart. The minima and saddles are r²SCAN+rVV10's.", "the surface before the step": "Si74 1.20 10.66 12.38; Si81 4.99 12.27 12.74; O98 1.44 11.35 13.84; H102 2.35 11.30 14.18; O105 4.64 11.53 14.15; H109 5.03 10.66 14.31", "the surface after the step": "Si74 1.29 10.62 12.35; Si81 5.04 12.34 12.69; O98 1.73 11.21 13.81; O105 4.68 11.68 14.19; H109 5.43 11.48 14.78; Ta113 2.79 11.27 15.40; F115 1.44 10.96 16.62; F116 3.28 9.45 15.09; F117 2.68 13.16 15.44; F118 4.19 11.31 16.67"}, "run_times": ["search for the step's paths with the learned potential PET-MAD and D3(BJ) (118 atoms): 4,350 s on 16 vCPUs (AMD EPYC).", "first guesses at the step's saddles with the learned potential PET-MAD and D3(BJ) (118 atoms): 335 s on 16 vCPUs (Intel Xeon).", "searches for saddles and their ends with a learned potential, and not DFT, 3 runs (118 atoms): 28 to 145 s each on one shared H100.", "turning groups about their bonds, with no energies: 4 s on 4 vCPUs (AMD EPYC).", "relaxations with a learned potential, and not DFT, 2 runs (116 to 118 atoms): 28 to 49 s each on one shared H100.", "checks of the proposed structures with the learned potential PET-MAD and D3(BJ), 2 runs (118 atoms): 32 to 362 s each on 8 vCPUs (Intel Xeon).", "r²SCAN+rVV10 relaxation in VASP, with the learned potential PET-MAD choosing the steps (112 atoms): 765 s on 16 vCPUs (AMD EPYC).", "r²SCAN+rVV10 single point in VASP, after a rough start in RPBE, 10 runs (112 to 118 atoms): 283 to 619 s each on 32 vCPUs (AMD EPYC, Intel Xeon).", "r²SCAN+rVV10 relaxation of a molecule in VASP, with the learned potential PET-MAD choosing the steps, 2 runs (2 to 6 atoms): 51 to 268 s each on 8 vCPUs (AMD EPYC).", "r²SCAN+rVV10 single point of a molecule in VASP, after a rough start in RPBE, 2 runs (2 to 6 atoms): 84 to 239 s each on 8 vCPUs (AMD EPYC).", "r²SCAN+rVV10 search for saddles and their ends in VASP, with the learned potential PET-MAD choosing the steps (118 atoms): 67,536 s on 32 vCPUs (AMD EPYC).", "r²SCAN+rVV10 relaxation in VASP, with the learned potential PET-MAD choosing the steps, 9 runs (116 to 118 atoms): 312 to 6,565 s each on 32 vCPUs (AMD EPYC, Intel Xeon).", "search for the lowest product with the learned potential PET-MAD and D3(BJ) (118 atoms): 775 s on 16 vCPUs (AMD EPYC).", "rev-vdW-DF2 single point of a molecule in VASP, after a rough start in RPBE, 2 runs (2 to 6 atoms): 28 to 202 s each on 8 vCPUs (AMD EPYC).", "RPBE single point of a molecule in VASP, after a rough start in RPBE, 2 runs (2 to 6 atoms): 16 to 40 s each on 8 vCPUs (AMD EPYC).", "HSE06-D3(BJ) single point of a molecule in VASP, after a rough start in RPBE, 2 runs (2 to 6 atoms): 24 to 115 s each on 8 vCPUs (AMD EPYC).", "rev-vdW-DF2 single point in VASP, after a rough start in RPBE, 3 runs (112 to 118 atoms): 241 to 353 s each on 16 vCPUs (AMD EPYC, Intel Xeon).", "RPBE single point in VASP, after a rough start in RPBE, 3 runs (112 to 118 atoms): 181 to 370 s each on 16 vCPUs (AMD EPYC, Intel Xeon).", "HSE06-D3(BJ) single point in VASP, after a rough start in RPBE, 3 runs (112 to 118 atoms): 274 to 498 s each on 32 vCPUs (AMD EPYC, Intel Xeon).", "r²SCAN+rVV10 force constants by finite differences in VASP, 3 runs (112 to 118 atoms): 3,692 to 6,733 s each on 32 vCPUs (AMD EPYC).", "r²SCAN+rVV10 force constants by finite differences in VASP, 2 runs (2 to 6 atoms): 194 to 1,301 s each on 8 vCPUs (AMD EPYC)."]}